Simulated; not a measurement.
{"material": "KTaO₃/SrZr₀.₅Ti₀.₅O₃ on LaSc₀.₂₅In₀.₇₅O₃(001)", "family": "junctions of perovskite oxides", "design": {"substrate": "LaSc0.25In0.75O3", "face": "001", "first": "KTaO3", "second": "SrZr0.5Ti0.5O3"}, "junction": "KTaO₃/SrZr₀.₅Ti₀.₅O₃ on LaSc₀.₂₅In₀.₇₅O₃(001)", "structure": "perovskite", "substrate": "LaSc₀.₂₅In₀.₇₅O₃", "face": "(001)", "method": {"program": "dft", "version": "0.2.0 for most permittivities and relaxations of superlattices", "settings": "PAW at 520 eV. Each layer is relaxed in r²SCAN as a strained bulk crystal. Its band edges are those of a dielectric-dependent hybrid, which is PBE0 with its share of exact exchange set once to the inverse of the layer's electronic permittivity in r²SCAN. r²SCAN adds the shifts from a finer k-mesh and from spin–orbit coupling. The potentials at the atoms of an r²SCAN superlattice line up the two layers, whose middles are held while the interfaces relax, and the barriers are the mean of its two interfaces'."}, "check_against_measurements": {"summary": "The barrier for holes was compared with five measured junctions (Schafranek et al., 2011; Treske et al., 2015; Baniecki et al., 2017; Kim et al., 2019; Hoffmann et al., 2026), which are too few for a verdict. Two of the five are photoemission values that their authors think 0.3 and 0.4 eV too small, and two more junctions were left out since laboratories disagree. Its mean error was 0.58 eV in a value, more than the measured values' mean size of 0.34 eV, and 0.43 eV in a change between two junctions, which beats predicting no change (0.73 eV) only through one of the five. Two barriers calculated as 1.1 eV were measured as 0.16 and 0.30 eV, and one calculated as −0.54 eV as 0.15 eV. HSE06, which hadn't been chosen beforehand, did better on the same five, with 0.37 eV in a value and 0.16 eV in a change. The barrier for electrons did worse than predicting no change, with a mean error of 1.2 eV on six junctions, whose values were derived from valence offsets and gaps, or from tunnelling fits that their authors call underestimates (Kim et al., 2017 and 2019; Cho et al., 2021). Alloys and the gaps are unchecked.", "properties": {"barrier for holes": {"bar": "missed, with too few cases, an error in a change of 0.43 eV, against a bar of 0.35 and 0.73 for predicting no change, and an error in a value of 0.58 eV, against a bar of 0.17", "least_change_taken_as_resolved": "0.75 eV"}}, "failed": {"barrier for electrons": "an error in a change of 0.83 eV, against a bar of 0.13 and 0.27 for predicting no change"}}, "warnings": "An alloy is one small ordered cell, the interfaces are undoped, and the atoms don't vibrate. Whether a layer could be grown, or would relax its strain, separate or take another structure, is untested. Each bulk layer keeps a centre of inversion, so a ferroelectric is calculated unpolarised. The superlattice's free planes can polarise. In five junctions with a titanate, barring their moves in the plane changed the r²SCAN line-up by up to 0.05 eV. Relaxed in the DFT code's r²SCAN, eleven alloys' lattice constants lay from 0.1% below to 0.8% above the interpolated ones, so an alloy's strains can be out by that much. Two B cations in equal amounts are in rock-salt order, whose gap may be far from a random alloy's. The layers share an AO plane at one interface and a BO₂ plane at the other, and the barriers are the mean of the two. Those planes leave no charge even where the cations' valences differ, so any electron gas is left out.", "definitions": "The barrier for electrons is the second layer's conduction edge less the first's, and that for holes is the first's valence edge less the second's. Of the four methods, the last is the result, and the only one that the check against measurements speaks of. The substrate only sets the lattice in the plane. Strain is positive under tension, against a lattice that in an alloy is interpolated linearly between calculated ones.", "barriers_from_the_first_layer_into_the_second_eV": {"r²SCAN": {"electrons": 0.378, "holes": 0.172}, "HSE06": {"electrons": 0.52, "holes": 0.183}, "dielectric-dependent hybrid": {"electrons": 0.507, "holes": 0.225}, "that hybrid with spin–orbit coupling": {"electrons": 0.641, "holes": 0.221}}, "calculated_alignment": "straddling (type I)", "layers": [{"material": "KTaO₃", "is_an_ordered_model_of_an_alloy": false, "strains_along_the_cell_vectors_in_the_plane_percent": [2.99, 2.99], "principal_strains_in_the_plane_percent": [2.99, 2.99], "strain_along_the_growth_percent": -0.98, "mean_bonds_A": {"Ta–O": 2.028}, "mean_B_O_B_angles_degrees": {"in the plane": 180.0, "across the plane": 180.0}, "electronic_permittivity_r2scan": 5.01, "share_of_exact_exchange": 0.2, "orbitals_of_the_edges_r2scan": {"valence": {"O 2p": 1.0}, "conduction": {"Ta 5d": 1.0}}, "gap_eV": {"r²SCAN": 2.409, "HSE06": 3.346, "dielectric-dependent hybrid": 3.658, "that hybrid with spin–orbit coupling": 3.526}, "structure_before_relaxing_A": {"symbols": ["O", "O", "O", "O", "O", "O", "O", "O", "O", "O", "O", "O", "Ta", "Ta", "Ta", "Ta", "K", "K", "K", "K"], "cell": [[5.812, 0.0, 0.0], [0.0, 5.812, 0.0], [0.0, 0.0, 7.839955]], "positions": [[1.3077, 1.5983, -0.196009], [4.2137, 1.3077, 0.196009], [1.5983, 4.5043, -0.196009], [4.5043, 4.2137, 0.196009], [0.290585, 0.0, 1.959989], [2.615415, 2.906, 1.959989], [1.3077, 1.5983, 4.115986], [4.2137, 1.3077, 3.723969], [1.5983, 4.5043, 4.115986], [4.5043, 4.2137, 3.723969], [-0.290585, 0.0, 5.879966], [3.196585, 2.906, 5.879966], [0.0, 0.0, 0.0], [2.906, 2.906, 0.0], [0.0, 0.0, 3.919977], [2.906, 2.906, 3.919977], [2.906, 0.0, 1.959989], [0.0, 2.906, 1.959989], [2.906, 0.0, 5.879966], [0.0, 2.906, 5.879966]]}, "structure_after_relaxing_A": {"symbols": ["O", "O", "O", "O", "O", "O", "O", "O", "O", "O", "O", "O", "Ta", "Ta", "Ta", "Ta", "K", "K", "K", "K"], "cell": [[5.812, 0.0, 0.0], [0.0, 5.812, 0.0], [0.0, 0.0, 7.901485]], "positions": [[1.453119, 1.452881, 7.901651], [4.359119, 1.453119, -0.000166], [1.452881, 4.358881, 7.901651], [4.358881, 4.359119, -0.000166], [-0.00012, 7.9e-05, 1.975371], [2.90612, 2.906079, 1.975371], [1.453119, 1.452881, 3.950577], [4.359119, 1.453119, 3.950908], [1.452881, 4.358881, 3.950577], [4.358881, 4.359119, 3.950908], [5.81212, -7.9e-05, 5.926114], [2.90588, 2.905921, 5.926114], [-0.0, -0.0, -0.0], [2.906, 2.906, -0.0], [0.0, -0.0, 3.950743], [2.906, 2.906, 3.950743], [2.906164, 0.000229, 1.975371], [-0.000164, 2.906229, 1.975371], [2.905836, -0.000229, 5.926114], [0.000164, 2.905771, 5.926114]]}}, {"material": "SrZr₀.₅Ti₀.₅O₃", "is_an_ordered_model_of_an_alloy": true, "strains_along_the_cell_vectors_in_the_plane_percent": [2.54, 2.54], "principal_strains_in_the_plane_percent": [2.54, 2.54], "strain_along_the_growth_percent": -1.54, "mean_bonds_A": {"Zr–O": 2.106, "Ti–O": 1.988}, "mean_B_O_B_angles_degrees": {"in the plane": 166.6, "across the plane": 160.0}, "electronic_permittivity_r2scan": 4.86, "share_of_exact_exchange": 0.206, "orbitals_of_the_edges_r2scan": {"valence": {"O 2p": 0.999}, "conduction": {"O 2p": 0.028, "Zr 4d": 0.271, "Ti 3d": 0.7}}, "gap_eV": {"r²SCAN": 2.959, "HSE06": 4.049, "dielectric-dependent hybrid": 4.389, "that hybrid with spin–orbit coupling": 4.387}, "structure_before_relaxing_A": {"symbols": ["O", "O", "O", "O", "O", "O", "O", "O", "O", "O", "O", "O", "Zr", "Ti", "Ti", "Zr", "Sr", "Sr", "Sr", "Sr"], "cell": [[5.812, 0.0, 0.0], [0.0, 5.812, 0.0], [0.0, 0.0, 7.896238]], "positions": [[1.3077, 1.5983, -0.1974], [4.2137, 1.3077, 0.1974], [1.5983, 4.5043, -0.1974], [4.5043, 4.2137, 0.1974], [0.290609, 0.0, 1.97406], [2.615391, 2.906, 1.97406], [1.3077, 1.5983, 4.145519], [4.2137, 1.3077, 3.750719], [1.5983, 4.5043, 4.145519], [4.5043, 4.2137, 3.750719], [-0.290609, 0.0, 5.922179], [3.196609, 2.906, 5.922179], [0.0, 0.0, 0.0], [2.906, 2.906, 0.0], [0.0, 0.0, 3.948119], [2.906, 2.906, 3.948119], [2.906, 0.0, 1.97406], [0.0, 2.906, 1.97406], [2.906, 0.0, 5.922179], [0.0, 2.906, 5.922179]]}, "structure_after_relaxing_A": {"symbols": ["O", "O", "O", "O", "O", "O", "O", "O", "O", "O", "O", "O", "Zr", "Ti", "Ti", "Zr", "Sr", "Sr", "Sr", "Sr"], "cell": [[5.812, 0.0, 0.0], [0.0, 5.812, 0.0], [0.001245, 0.0, 7.892268]], "positions": [[1.493159, 1.492553, 7.651831], [4.315261, 1.487608, 0.240554], [1.497984, 4.324392, 7.651714], [4.320086, 4.319447, 0.240437], [0.347479, 0.001338, 2.040346], [2.559143, 2.907338, 1.905788], [1.409884, 1.418392, 4.186687], [4.398537, 1.413447, 3.705697], [1.414709, 4.398553, 4.186571], [4.403361, 4.393608, 3.70558], [5.465766, -0.001338, 5.851922], [3.254102, 2.904662, 5.98648], [-0.0, -0.0, -0.0], [2.906, 2.906, 0.0], [0.000623, -0.0, 3.946134], [2.906623, 2.906, 3.946134], [2.924326, -0.002287, 1.971171], [-0.017703, 2.903713, 1.974963], [2.88892, 0.002287, 5.921097], [0.018948, 2.908287, 5.917305]]}}], "superlattice": {"thicknesses_A": {"KTaO₃": 21.7, "SrZr₀.₅Ti₀.₅O₃": 25.6}, "atoms_held": [1, 3, 6, 8, 11, 14, 17, 20, 23, 26, 29, 31, 34, 36, 39, 42, 45, 48, 51, 53, 56, 59, 63, 66, 70, 73, 76, 79, 82, 85, 89, 92, 95, 98, 102, 105, 108, 111, 115, 118], "structure_before_relaxing_A": {"symbols": ["O", "O", "O", "O", "O", "O", "O", "O", "O", "O", "O", "O", "O", "O", "O", "O", "O", "O", "O", "O", "O", "O", "O", "O", "O", "O", "O", "O", "O", "O", "O", "O", "O", "Ta", "Ta", "Ta", "Ta", "Ta", "Ta", "Ta", "Ta", "Ta", "Ta", "Ta", "K", "K", "K", "K", "K", "K", "K", "K", "K", "K", "K", "O", "O", "O", "O", "O", "O", "O", "O", "O", "O", "O", "O", "O", "O", "O", "O", "O", "O", "O", "O", "O", "O", "O", "O", "O", "O", "O", "O", "O", "O", "O", "O", "O", "O", "O", "O", "O", "O", "O", "Zr", "Zr", "Zr", "Ti", "Ti", "Ti", "Ti", "Ti", "Ti", "Ti", "Zr", "Zr", "Zr", "Sr", "Sr", "Sr", "Sr", "Sr", "Sr", "Sr", "Sr", "Sr", "Sr", "Sr", "Sr", "Sr"], "cell": [[5.812, 0.0, 0.0], [0.0, 5.812, 0.0], [0.004046, 0.0, 47.378955]], "positions": [[1.453119, 1.452881, 0.000166], [1.453119, 1.452881, 7.901651], [1.453119, 1.452881, 15.803136], [4.359119, 1.453119, 7.901319], [4.359119, 1.453119, 15.802804], [1.452881, 4.358881, 0.000166], [1.452881, 4.358881, 7.901651], [1.452881, 4.358881, 15.803136], [4.358881, 4.359119, 7.901319], [4.358881, 4.359119, 15.802804], [5.81188, 7.9e-05, 1.975371], [5.81188, 7.9e-05, 9.876856], [5.81188, 7.9e-05, 17.778341], [2.90612, 2.906079, 1.975371], [2.90612, 2.906079, 9.876856], [2.90612, 2.906079, 17.778341], [1.453119, 1.452881, 3.950577], [1.453119, 1.452881, 11.852062], [1.453119, 1.452881, 19.753547], [4.359119, 1.453119, 3.950908], [4.359119, 1.453119, 11.852393], [4.359119, 1.453119, 19.753878], [1.452881, 4.358881, 3.950577], [1.452881, 4.358881, 11.852062], [1.452881, 4.358881, 19.753547], [4.358881, 4.359119, 3.950908], [4.358881, 4.359119, 11.852393], [4.358881, 4.359119, 19.753878], [5.81212, 5.811921, 5.926114], [5.81212, 5.811921, 13.827599], [2.90588, 2.905921, 5.926114], [2.90588, 2.905921, 13.827599], [2.90588, 2.905921, 21.729084], [0.0, 0.0, -0.0], [5.812, 0.0, 7.901485], [5.812, 0.0, 15.80297], [2.906, 2.906, 7.901485], [2.906, 2.906, 15.80297], [5.812, 0.0, 3.950743], [5.812, 0.0, 11.852228], [5.812, 0.0, 19.753713], [2.906, 2.906, 3.950743], [2.906, 2.906, 11.852228], [2.906, 2.906, 19.753713], [2.906164, 0.000229, 1.975371], [2.906164, 0.000229, 9.876856], [2.906164, 0.000229, 17.778341], [5.811836, 2.906229, 1.975371], [5.811836, 2.906229, 9.876856], [5.811836, 2.906229, 17.778341], [2.905836, 5.811771, 5.926114], [2.905836, 5.811771, 13.827599], [5.812164, 2.905771, 5.926114], [5.812164, 2.905771, 13.827599], [5.812164, 2.905771, 21.729084], [1.492225, 1.492553, 23.461714], [1.49347, 1.492553, 31.353982], [1.494715, 1.492553, 39.24625], [4.315572, 1.487608, 23.942705], [4.316817, 1.487608, 31.834973], [4.318062, 1.487608, 39.727241], [4.315261, 1.487608, 0.240554], [1.49705, 4.324392, 23.461597], [1.498295, 4.324392, 31.353865], [1.49954, 4.324392, 39.246133], [4.320397, 4.319447, 23.942588], [4.321642, 4.319447, 31.834856], [4.322887, 4.319447, 39.727124], [4.320086, 4.319447, 0.240437], [0.34779, 0.001338, 25.742497], [0.349035, 0.001338, 33.634765], [0.35028, 0.001338, 41.527033], [2.559454, 2.907338, 25.607939], [2.560699, 2.907338, 33.500207], [2.561944, 2.907338, 41.392475], [1.410195, 1.418392, 27.888838], [1.41144, 1.418392, 35.781106], [1.412685, 1.418392, 43.673374], [4.398848, 1.413447, 27.407848], [4.400093, 1.413447, 35.300116], [4.401338, 1.413447, 43.192384], [1.41502, 4.398553, 27.888722], [1.416265, 4.398553, 35.78099], [1.41751, 4.398553, 43.673258], [4.403672, 4.393608, 27.407731], [4.404917, 4.393608, 35.299999], [4.406162, 4.393608, 43.192267], [5.464832, 5.810662, 21.661805], [5.466077, 5.810662, 29.554073], [5.467322, 5.810662, 37.446341], [5.468567, 5.810662, 45.338609], [3.254413, 2.904662, 29.688631], [3.255658, 2.904662, 37.580899], [3.256903, 2.904662, 45.473167], [5.812311, 0.0, 23.702151], [5.813556, 0.0, 31.594419], [5.814801, 0.0, 39.486687], [2.906311, 2.906, 23.702151], [2.907556, 2.906, 31.594419], [2.908801, 2.906, 39.486687], [2.906, 2.906, 0.0], [5.812934, 0.0, 27.648285], [5.814179, 0.0, 35.540553], [5.815424, 0.0, 43.432821], [2.906934, 2.906, 27.648285], [2.908179, 2.906, 35.540553], [2.909424, 2.906, 43.432821], [2.924637, 5.809713, 25.673322], [2.925882, 5.809713, 33.56559], [2.927127, 5.809713, 41.457858], [5.794608, 2.903713, 25.677114], [5.795853, 2.903713, 33.569382], [5.797098, 2.903713, 41.46165], [2.887986, 0.002287, 21.73098], [2.889231, 0.002287, 29.623248], [2.890476, 0.002287, 37.515516], [2.891721, 0.002287, 45.407784], [0.019259, 2.908287, 29.619456], [0.020504, 2.908287, 37.511724], [0.021749, 2.908287, 45.403992]]}, "structure_after_relaxing_A": {"symbols": ["O", "O", "O", "O", "O", "O", "O", "O", "O", "O", "O", "O", "O", "O", "O", "O", "O", "O", "O", "O", "O", "O", "O", "O", "O", "O", "O", "O", "O", "O", "O", "O", "O", "Ta", "Ta", "Ta", "Ta", "Ta", "Ta", "Ta", "Ta", "Ta", "Ta", "Ta", "K", "K", "K", "K", "K", "K", "K", "K", "K", "K", "K", "O", "O", "O", "O", "O", "O", "O", "O", "O", "O", "O", "O", "O", "O", "O", "O", "O", "O", "O", "O", "O", "O", "O", "O", "O", "O", "O", "O", "O", "O", "O", "O", "O", "O", "O", "O", "O", "O", "O", "Zr", "Zr", "Zr", "Ti", "Ti", "Ti", "Ti", "Ti", "Ti", "Ti", "Zr", "Zr", "Zr", "Sr", "Sr", "Sr", "Sr", "Sr", "Sr", "Sr", "Sr", "Sr", "Sr", "Sr", "Sr", "Sr"], "cell": [[5.812, 0.0, 0.0], [0.0, 5.812, 0.0], [0.004046, 0.0, 47.378955]], "positions": [[1.398113, 1.404957, -0.161653], [1.453119, 1.452881, 7.901651], [1.477664, 1.478702, 15.793987], [4.359119, 1.453119, 7.901319], [4.388828, 1.42416, 15.810666], [1.394118, 4.416675, -0.158278], [1.452881, 4.358881, 7.901651], [1.477678, 4.332551, 15.794089], [4.358881, 4.359119, 7.901319], [4.388792, 4.387012, 15.81069], [5.852628, 0.00323, 1.966117], [5.81188, 7.9e-05, 9.876856], [5.846751, -0.000558, 17.771146], [2.894463, 2.906271, 1.967562], [2.90612, 2.906079, 9.876856], [2.87662, 2.905239, 17.774105], [1.482018, 1.481393, 3.951643], [1.453119, 1.452881, 11.852062], [1.466702, 1.40117, 19.828384], [4.394598, 1.422683, 3.937171], [4.359119, 1.453119, 11.852393], [4.331401, 1.457441, 19.715476], [1.481935, 4.333743, 3.950897], [1.452881, 4.358881, 11.852062], [1.465882, 4.40794, 19.8282], [4.394574, 4.393368, 3.936297], [4.358881, 4.359119, 11.852393], [4.331394, 4.352038, 19.714977], [5.833173, 5.812651, 5.924084], [5.81212, 5.811921, 13.827599], [2.934739, 2.906984, 5.925416], [2.90588, 2.905921, 13.827599], [3.007964, 2.90756, 21.694865], [0.118723, 0.011328, 0.003265], [5.812, 0.0, 7.901485], [5.655091, -0.000467, 15.793482], [2.906, 2.906, 7.901485], [2.741737, 2.905544, 15.807634], [5.656873, 0.001795, 3.955207], [5.812, 0.0, 11.852228], [5.966928, -0.001375, 19.739589], [2.74531, 2.907105, 3.924911], [2.906, 2.906, 11.852228], [3.076665, 2.904289, 19.773014], [2.893784, 0.00174, 1.96859], [2.906164, 0.000229, 9.876856], [2.903949, -0.000902, 17.752282], [5.828857, 2.912078, 1.973453], [5.811836, 2.906229, 9.876856], [5.811652, 2.905177, 17.768311], [2.863944, 5.812609, 5.936632], [2.905836, 5.811771, 13.827599], [5.769827, 2.90699, 5.936333], [5.812164, 2.905771, 13.827599], [5.863593, 2.903562, 21.775909], [1.5846, 1.448584, 23.581485], [1.49347, 1.492553, 31.353982], [1.453414, 1.543259, 39.271874], [4.340499, 1.474571, 23.882442], [4.316817, 1.487608, 31.834973], [4.258201, 1.445784, 39.732813], [4.351709, 1.486841, -0.007182], [1.588467, 4.366228, 23.585262], [1.498295, 4.324392, 31.353865], [1.531641, 4.379098, 39.2562], [4.350121, 4.331298, 23.886134], [4.321642, 4.319447, 31.834856], [4.374387, 4.273998, 39.72867], [4.338798, 4.338005, -0.007576], [0.321579, 0.01129, 25.75245], [0.349035, 0.001338, 33.634765], [0.291263, 0.034141, 41.54577], [2.628341, 2.906852, 25.613602], [2.560699, 2.907338, 33.500207], [2.577411, 2.967204, 41.40934], [1.417851, 1.429059, 27.88856], [1.41144, 1.418392, 35.781106], [1.277253, 1.514782, 43.626214], [4.405887, 1.404474, 27.426196], [4.400093, 1.413447, 35.300116], [4.267911, 1.306669, 43.278908], [1.438095, 4.403934, 27.882756], [1.416265, 4.398553, 35.78099], [1.489986, 4.513806, 43.648678], [4.429917, 4.382995, 27.421457], [4.404917, 4.393608, 35.299999], [4.481811, 4.288922, 43.289695], [5.61296, 5.81102, 21.64149], [5.473274, 5.806162, 29.558803], [5.467322, 5.810662, 37.446341], [5.569637, 5.800643, 45.417727], [3.261641, 2.905881, 29.694054], [3.255658, 2.904662, 37.580899], [3.005765, 2.89917, 45.5018], [5.837824, -0.010739, 23.725569], [5.813556, 0.0, 31.594419], [5.822818, -0.051464, 39.487726], [2.869954, 2.893806, 23.728145], [2.907556, 2.906, 31.594419], [2.924303, 2.844166, 39.497405], [3.156248, 2.910954, 0.046481], [5.784167, -0.00558, 27.65173], [5.814179, 0.0, 35.540553], [5.898415, -0.019196, 43.458285], [2.895332, 2.901333, 27.663518], [2.908179, 2.906, 35.540553], [2.950074, 2.871179, 43.452276], [2.912975, 5.79862, 25.646538], [2.925882, 5.809713, 33.56559], [2.948594, 5.693238, 41.482833], [5.781689, 2.889221, 25.648329], [5.795853, 2.903713, 33.569382], [5.819066, 2.810204, 41.491454], [3.00019, -0.006693, 21.810564], [2.882496, 0.003739, 29.619867], [2.890476, 0.002287, 37.515516], [2.995503, 0.002342, 45.470492], [0.017666, 2.911271, 29.610923], [0.020504, 2.908287, 37.511724], [0.115572, 2.940898, 45.472629]]}}, "run_times": ["r²SCAN relaxation of a strained layer in the DFT code, 4 runs (20 atoms): 38 to 72 s each on 16 vCPUs (Intel Xeon).", "r²SCAN bands and permittivity of a strained layer in the DFT code, 2 runs (20 atoms): 97 to 125 s each on 16 vCPUs (AMD EPYC, Intel Xeon).", "r²SCAN, HSE06, dielectric-dependent hybrid and spin–orbit levels of a strained layer in the DFT code, 2 runs (20 atoms): 198 to 329 s each on 16 vCPUs (Intel Xeon).", "r²SCAN relaxation of the superlattice (120 atoms): 385 s on 16 vCPUs (Intel Xeon)."]}